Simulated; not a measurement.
{"formula": "AgCdPuO5", "space_group": "C2/c", "property": "relaxed structure and formation energy", "method": {"name": "r²SCAN+U (U = 1 eV on Pu)", "program": "dft", "known_error": "On 18 oxides and halides of Np and Pu in our tests, each left out of the fit of its elements' energies, it missed measured formation enthalpies by 0.04 eV per atom on average, but, partly against estimated enthalpies, it put some halides 0.05 to 0.27 too low."}, "notes": ["A learned potential took the relaxation's first steps, and DFT finished it. No distortion of lower symmetry was looked for, except any that an order of spins or orbitals brings, so the crystal may be unstable against one.", "The values with spin–orbit coupling rest on a further run, with no atom moved and the spins started along c. All the others leave it out.", "The hull is built from a list of measured and predicted phases of these elements, in the same method. Most of those were relaxed by a learned potential and then loosely by DFT, which in a few left the potential's cell as it was.", "The energies of the metals with a U, and of O₂, F₂ and Cl₂, each have a shift that is fitted to measured formation enthalpies.", "The density takes Pu's mass number as 244.", "A label such as O1 counts that element's sites, in the structure's order.", "The formation energy is relative to fcc Ag, hcp Cd, Pu's fitted energy and O₂'s fitted energy.", "Our list of phases has no other structure of this formula, so none was compared.", "The moments on plutonium are the spins alone, without the orbital moment, which opposes the spin and is usually as large or larger. The real moments on plutonium, and their order, may be quite different, or they may vanish.", "Plutonium has no stable isotope, so this crystal is radioactive.", "Its gap is called direct or indirect in the zone of the magnetic cell, which is twice as large as the crystal's primitive cell and folds its bands.", "The formation energy isn't corrected for spin–orbit coupling.", "In our tests on NpO₂ and PuO₂, the gap in r²SCAN+U was 0.9 to 1.4 eV too narrow (against the measured gaps in McCleskey et al., J. Appl. Phys. 113, 013515, 2013).", "With spin–orbit coupling a gap in r²SCAN+U is usually too narrow, so it needn't be nearer the real one than the gap without.", "r²SCAN+U can choose the wrong magnetic order, or give one to a crystal that really has none."], "caution": "Some of these results are doubtful; see the notes after them.", "structure": {"cell": {"a": 7.28, "b": 10.566, "c": 7.108, "beta": 109.25}, "sites": [["Ag", "4e", 0, 0.5108, 0.25], ["Cd", "4e", 0, 0.0135, 0.25], ["Pu", "4c", 0.25, 0.25, 0], ["O", "4e", 0, 0.7937, 0.25], ["O", "8f", 0.0962, 0.3202, 0.121], ["O", "8f", 0.1977, 0.0615, 0.0928]], "relaxed_in": "r²SCAN+U (U = 1 eV on Pu)", "before_relaxation": {"source": "a calculated one from the Alexandria database", "space_group": "C2/c", "cell": {"a": 7.356, "b": 10.695, "c": 7.316, "beta": 110.18}, "sites": [["Ag", "4e", 0, 0.5087, 0.25], ["Cd", "4e", 0, 0.0123, 0.25], ["Pu", "4c", 0.25, 0.25, 0], ["O", "4e", 0, 0.7927, 0.25], ["O", "8f", 0.0938, 0.3276, 0.113], ["O", "8f", 0.1938, 0.0678, 0.0973]]}}, "values": {"formation_energy_eV_per_atom": -1.577, "energy_above_hull_meV_per_atom": 186, "band_gap_eV": 0.95, "gap_is_direct": true, "least_direct_gap_eV": 0.95, "density_g_per_cm3": 7.0, "volume_Å3_per_atom": 16.13, "magnetic_order": "antiferromagnetic", "kind_of_order_is_decided_in_this_method": true, "net_moment_μB_per_formula_unit": 0.0, "band_gap_with_spin_orbit_eV": 0.62, "dimensions_of_bonding": 3, "is_polar": false, "nearest_neighbours_Å": {"Pu–O": 1.78, "Cd–O": 2.15, "Ag–O": 2.18}, "neighbours": {"Ag": "7 O (4 at 2.18 to 2.41 and 3 at 2.99 to 3.07 Å)", "Cd": "5 O (2 at 2.15, 1 at 2.32 and 2 at 2.51 Å)", "Pu": "6 O (2 at 1.78, 2 at 2.13 and 2 at 2.17 Å, the nearest two 180° apart) [PuO₆ octahedron, uneven bonds, angles 82 to 98°]", "O1": "2 Pu at 2.13 Å, 1 Cd at 2.32 Å and 1 Ag at 2.99 Å", "O2": "1 Pu at 1.78 Å and 1 Ag at 2.41 Å", "O3": "2 Cd at 2.15 and 2.51 Å, 1 Pu at 2.17 Å and 1 Ag at 2.18 Å"}, "shortest_distances_of_other_pairs_Å": {"Ag–Pu": 3.27, "Cd–Pu": 3.48, "Ag–Ag": 3.56, "Cd–Cd": 3.57, "Ag–Cd": 3.64}, "lowest_mixture_of_other_formulas": [{"formula": "Ag2CdO4", "space_group": "I4_1/a", "share_of_atoms": 0.438, "formation_energy_eV_per_atom": -0.552, "structure_is_by_analogy": true}, {"formula": "PuO2", "space_group": "Fm-3m", "share_of_atoms": 0.375, "formation_energy_eV_per_atom": -3.613, "structure_is_from": "the Materials Project"}, {"formula": "CdO", "space_group": "Fm-3m", "share_of_atoms": 0.125, "formation_energy_eV_per_atom": -1.331, "structure_is_from": "the Materials Project"}, {"formula": "O2", "share_of_atoms": 0.062}], "energy_above_that_mixture_meV_per_atom": 186}, "notes_on_the_results": {"notes": ["Through its 7 O, Ag shares faces with 2 Pu, edges with 2 Ag, and corners with 5 Cd and 2 Pu. Through its 5 O, Cd shares edges with 2 Cd and 2 Pu, and corners with 5 Ag and 2 Pu. Through its 6 O, Pu shares faces with 2 Ag, edges with 2 Cd, and corners with 2 Ag, 2 Cd and 2 Pu (Pu–O–Pu 155°).", "Occupations of the f shells' natural orbitals, out of 1 for each spin, with U = 1 eV on Pu: Pu, majority 0.99, 0.66, 0.43, 0.38, 0.31, 0.26, 0.16 and minority 0.60, 0.29, 0.28, 0.25, 0.18, 0.15, 0.01. These 5f orbitals are found without spin–orbit coupling, which would mix them, so the real states are combinations of them.", "The electrons with a U may settle in several states, and this is the lowest that a search found in this cell.", "Its band edges weren't searched for again with spin–orbit coupling, so its gap with that may be too wide."]}, "run_times": {"relaxation_and_ground_state": ["The learned potential PET-OMat, first guess at the structure, which DFT may not use (16 atoms): 12 s on 4 vCPUs (AMD EPYC).", "r²SCAN+U single point, 9 runs: from 10 s (16 atoms, 45 k-points, light settings) to 30 s (16 atoms, 45 k-points, spin-polarised) on 4 vCPUs (AMD EPYC), summing to 2.8 min.", "r²SCAN+U single point, 11 runs (spin-polarised): from 11 s (32 atoms, 24 k-points, light settings) to 2.7 min (16 atoms, 192 k-points) on 16 vCPUs, summing to 10 min.", "r²SCAN+U search for the lowest filling of the orbitals, 2 runs (spin-polarised, light settings): 10 s (16 atoms, 18 k-points) and 28 s (32 atoms, 8 k-points) on 4 vCPUs (AMD EPYC).", "r²SCAN+U relaxation (16 atoms, 84 k-points, spin-polarised, 10 steps): 9.9 min on 16 vCPUs (Intel Xeon).", "r²SCAN+U single point with band energies, 3 runs (32 atoms, spin-polarised): from 63 s (90 k-points, bands at 11 k-points) to 2.0 min (90 k-points, bands at 102 k-points) on 16 vCPUs, summing to 4.3 min.", "r²SCAN+U+SOC single point with band energies (32 atoms, 24 k-points, bands at 14 k-points): 12 min on 16 vCPUs (Intel Xeon).", "Together these used 10 vCPU-hours."]}}